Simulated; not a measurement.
{"property": "migration barrier of a dopant or an impurity", "host": "ZrO2", "host_structure": "monoclinic", "guest": "Mn", "defect": "interstitial Mn", "charge": 3, "unpaired_electrons": 4, "choice_of_charge": "A rough first look in r²SCAN tried the charges +3, +2, +1 and 0. This one was taken as the lowest of those over part of the gap. It needn't be the stable one at a given Fermi level.", "definition": "The highest point of the lowest path that was found on which the guest can travel without end in at least one direction, counted from the defect's lowest form (a form is a relaxed local minimum), at a fixed charge and spin. As for diffusion in equilibrium, the path needn't pass through that form, though a guest that starts there has to get out of it first. The guest may take a host atom's site while that atom stays beside it (within 3.3 Å for the lowest form, unless the path has a lower one, and about 4.7 Å on the way, or 0.3 Å more in the larger cell). It leaves out the energy to form the defect, and any trapping at others.", "method": "Plane-wave PAW DFT in our DFT code, on the host's r²SCAN lattice, with the supercell fixed and all atoms free. Forms were relaxed from many starts and joined by climbing-image elastic bands, in r²SCAN at 420 eV, in 96 sites with one mean-value k-point. The search then went on from its low forms and hops in 240 sites with the Γ point. In all it took 135 relaxations and 88 bands in r²SCAN. r²SCAN's barrier is from single points on the deciding structures, at 520 eV with one mean-value k-point. HSE06's adds to each of those the change from r²SCAN to HSE06 in the 96-site cell, where both relaxed the forms and the bands. HSE06 had no search of its own. The number of unpaired electrons was held, and a path on which it changes could be lower. A charged cell has a uniform background, and no correction, which would nearly cancel in a barrier. There is no zero-point, thermal, spin–orbit or added dispersion term.", "known_errors": "Against measured barriers of interstitials, r²SCAN missed 13 in covalent semiconductors, mostly silicon, by 0.11 eV on average (at worst 0.75 too low); 5 of H, Li and He in TiO₂, SnO₂ and In₂O₃ by 0.42 eV on average (at worst 1.15 too low); and 10 loosely measured ones, most in nitrides, by 0.43 eV on average (at worst 1.15 too low). HSE06 did about as well. None was of a halogen or in HfO₂, ZrO₂ or Al₂O₃, and a measured barrier can include trapping or be along a harder direction. The search can miss a lower form or path. A second one, with other random starts and twice the effort, moved 3 of 97 barriers by over 0.1 eV. VASP, on the same structures, came within 0.02 eV of 18 r²SCAN barriers of closed-shell defects in hosts with a gap, on average, and 0.11 at worst.", "migration_barrier_eV": {"r2SCAN": 2.72, "HSE06": 2.58}, "r2SCAN_barrier_is_for_travel": "along [1 0 1]", "directions": {"about": "These are r²SCAN's as relaxed, and those by extent count from form A. Directions and planes are in the conventional cell, and stand for their equivalents, which together may span more dimensions than one path does. All but the lowest had a lighter search, and so are upper bounds.", "r2SCAN_barriers_by_extent_of_travel_eV": {"along [1 0 1]": 2.73, "in all three dimensions": 2.85}}, "path": {"about": "Structures and energies here are r²SCAN's as relaxed, before the final single points, and energies count from form A. A letter stands for all of a form's copies by symmetry, and a hop may be taken either way. Up to five of the lowest forms are listed, with those on the path. Other atoms than those named may lie well off their sites.", "forms": {"A": {"r2SCAN_energy_eV": 0.0, "is": "Mn between the sites. Nearest to the guest are 4 O at 1.86 Å."}, "B": {"r2SCAN_energy_eV": 1.0, "is": "Mn between the sites. Nearest to the guest are 5 O at 1.80 to 2.06 Å."}, "C": {"r2SCAN_energy_eV": 1.01, "is": "Mn between the sites. Nearest to the guest are 5 O at 1.83 to 2.20 Å."}, "D": {"r2SCAN_energy_eV": 1.51, "is": "Mn between the sites. Nearest to the guest are 5 O at 1.78 to 2.10 Å."}, "E": {"r2SCAN_energy_eV": 2.31, "is": "Mn between the sites, with a displaced Zr atom 2.7 Å from it. Nearest to the guest are 5 O at 1.80 to 2.10 Å."}, "F": {"r2SCAN_energy_eV": 2.57, "is": "Mn between the sites. Nearest to the guest are 5 O at 1.83 to 2.08 Å."}}, "hops": [{"hop": 1, "between": ["A", "C"], "largest_moves": "Mn by 1.2 Å", "r2SCAN_energies_along_it_eV": [0.0, 0.11, 0.84, 1.04, 1.01]}, {"hop": 2, "between": ["C", "F"], "largest_moves": "Zr by 1.4 Å", "r2SCAN_energies_along_it_eV": [1.01, 1.26, 2.15, 2.73, 2.57], "is_the_highest": true}, {"hop": 3, "between": ["F", "E"], "largest_moves": "Mn by 1.0 Å", "r2SCAN_energies_along_it_eV": [2.57, 2.7, 2.59, 2.37, 2.31]}, {"hop": 4, "between": ["D", "E"], "largest_moves": "Mn by 2.1 Å", "r2SCAN_energies_along_it_eV": [1.51, 1.58, 1.93, 2.71, 2.52, 2.31]}, {"hop": 5, "between": ["D", "C"], "largest_moves": "Mn by 1.6 Å and Zr by 1.5 Å", "r2SCAN_energies_along_it_eV": [1.51, 1.96, 2.57, 2.38, 2.03, 1.31, 1.01]}], "a_sequence_of_hops_that_repeats": [1, 2, 3, 4, 5, 1], "at_the_highest_saddle": "Nearest to the guest are 5 O at 1.83 to 2.07 Å.", "in_HSE06": "Its value is from another path than this one, which comes close in r²SCAN."}, "r2SCAN_as_relaxed_by_sites_in_the_supercell_eV": {"96": 2.82, "240": 2.73, "96, for the larger cell's form and saddle": 2.82}, "structures": {"about": "The cells are the host's r²SCAN ones. The atoms are those within 4.5 Å of the guest, in Å from it, as r²SCAN relaxed them. The saddle needn't lie beside the lowest form.", "space_group": "P2_1/c (14)", "conventional_cell_ang": [[5.154, 0.0, 0.0], [0.0, 5.226, 0.0], [-0.872, 0.0, 5.259]], "supercell_ang": [[-3.41, 10.451, -10.518], [3.41, 10.451, 10.518], [14.59, 0.0, 5.259]], "lowest_form": ["Mn 0.00 0.00 0.00", "O 0.50 -1.61 -0.79", "O -0.49 1.61 0.79", "O 0.03 -0.80 1.68", "O -0.03 0.80 -1.68", "O -2.28 -1.20 0.14", "O 2.29 1.20 -0.14", "Zr -1.99 0.24 1.73", "Zr 1.99 -0.24 -1.73", "Zr 1.33 -2.50 1.11", "Zr -1.32 2.50 -1.11", "O -2.86 1.30 -0.05", "O 2.86 -1.30 0.05", "Zr -1.28 -2.86 -1.12", "Zr 1.28 2.87 1.12", "O -1.88 -1.34 -2.49", "O 1.88 1.34 2.49", "O -0.46 -3.45 0.81", "O 0.46 3.45 -0.81", "O 0.98 -0.89 -3.44", "O -0.98 0.89 3.44", "Zr -3.49 -0.20 -1.52", "Zr 3.49 0.20 1.52", "O -2.32 1.35 -2.71", "O 2.33 -1.35 2.71", "Zr -0.80 0.18 -3.74", "Zr 0.81 -0.18 3.74", "O -2.82 -1.33 2.79", "O 2.82 1.33 -2.79"], "highest_saddle": ["Mn 0.00 0.00 0.00", "O -1.14 1.15 0.86", "O 1.10 -1.03 -1.10", "O -1.47 -1.23 -0.16", "O 0.55 -1.07 1.58", "O 1.39 1.38 -0.67", "O -0.72 1.99 -1.73", "Zr 0.12 -2.73 0.23", "Zr 0.42 0.53 -2.67", "O 0.99 1.79 1.92", "Zr 0.04 2.87 0.25", "Zr -0.36 0.52 2.93", "Zr 3.05 0.30 -0.13", "Zr -3.00 0.07 0.66", "O -1.24 -0.65 -2.82", "O -2.13 -0.57 2.51", "O -0.73 -3.26 -1.66", "Zr -2.42 -2.14 -2.04", "O 3.46 -1.61 -0.10", "O -3.54 1.54 -0.79", "O 3.08 -0.59 2.41", "Zr 2.74 -2.24 -2.07", "O -1.71 3.76 -0.06", "O 1.66 -3.72 -0.81", "O 1.60 -1.07 -3.69", "O -3.94 -1.01 -0.99", "Zr 1.93 -2.02 3.17", "O 1.23 -3.61 1.83", "O 2.03 1.68 -3.41", "O -1.17 -4.04 0.96", "O 0.32 -0.98 4.24", "O -1.60 2.00 3.56", "O 4.04 1.39 1.10", "Zr -2.44 3.11 -2.02", "O 1.16 4.19 -1.03"]}, "warnings_in_any_run_including_those_set_aside": {"cutoff_below_recommended": "The cutoff of 420 eV is below the recommended 500 eV.", "changed_orbitals": "An atom's p, d or f electrons moved to other orbitals or atoms between two SCF runs.", "changed_spin": "The magnetic moment of an atom or the cell changed by 0.4 Bohr magnetons between two SCF runs.", "barrier_in_doubt": "The path is highest at an end point, so it has no barrier, to the accuracy of force_tolerance.", "neb_electronic_states": "The barrier may be based on energies from two different electronic states.", "neb_end_point": "The first end point is at least 0.032 eV higher than another geometry on the same side of the energy maximum, so the barrier from this end point is underestimated."}, "run_times": ["a first look at one charge, with several r²SCAN relaxations side by side, in our DFT code (97 atoms): 809 s on 16 vCPUs (AMD EPYC).", "a stretch of the search, which is many r²SCAN relaxations and elastic bands, in our DFT code, 5 runs (97 to 241 atoms): 2,948 to 6,362 s each on 16 vCPUs (AMD EPYC).", "r²SCAN single point, in our DFT code, 5 runs (97 atoms): 19 to 36 s each on 16 vCPUs (AMD EPYC).", "r²SCAN single point, at the higher cutoff and on the finer mesh, in our DFT code, 5 runs (241 atoms): 107 to 191 s each on 16 vCPUs (AMD EPYC).", "relaxations in r²SCAN and then in HSE06, in our DFT code (97 atoms): 245 s on 16 vCPUs (AMD EPYC).", "elastic bands in r²SCAN and then in HSE06, with their ends' relaxations, in our DFT code, 4 runs (97 atoms): 943 to 2,267 s each on 16 vCPUs (AMD EPYC).", "HSE06 single point, in our DFT code (97 atoms): 140 s on 16 vCPUs (AMD EPYC)."]}